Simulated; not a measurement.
{"material": "CaSn₀.₂₅Ti₀.₇₅O₃/Sr₀.₅Pb₀.₅Hf₀.₂₅Ti₀.₇₅O₃ on CaSn₀.₂₅Ti₀.₇₅O₃(001)", "family": "junctions of perovskite oxides", "design": {"substrate": "CaSn0.25Ti0.75O3", "face": "001", "first": "CaSn0.25Ti0.75O3", "second": "Sr0.5Pb0.5Hf0.25Ti0.75O3"}, "junction": "CaSn₀.₂₅Ti₀.₇₅O₃/Sr₀.₅Pb₀.₅Hf₀.₂₅Ti₀.₇₅O₃ on CaSn₀.₂₅Ti₀.₇₅O₃(001)", "structure": "perovskite", "substrate": "CaSn₀.₂₅Ti₀.₇₅O₃", "face": "(001)", "method": {"program": "dft", "version": "0.2.0 for most permittivities and relaxations of superlattices", "settings": "PAW at 520 eV. Each layer is relaxed in r²SCAN as a strained bulk crystal. Its band edges are those of a dielectric-dependent hybrid, which is PBE0 with its share of exact exchange set once to the inverse of the layer's electronic permittivity in r²SCAN. r²SCAN adds the shifts from a finer k-mesh and from spin–orbit coupling. The potentials at the atoms of an r²SCAN superlattice line up the two layers, whose middles are held while the interfaces relax, and the barriers are the mean of its two interfaces'."}, "check_against_measurements": {"summary": "The barrier for holes was compared with five measured junctions (Schafranek et al., 2011; Treske et al., 2015; Baniecki et al., 2017; Kim et al., 2019; Hoffmann et al., 2026), which are too few for a verdict. Two of the five are photoemission values that their authors think 0.3 and 0.4 eV too small, and two more junctions were left out since laboratories disagree. Its mean error was 0.58 eV in a value, more than the measured values' mean size of 0.34 eV, and 0.43 eV in a change between two junctions, which beats predicting no change (0.73 eV) only through one of the five. Two barriers calculated as 1.1 eV were measured as 0.16 and 0.30 eV, and one calculated as −0.54 eV as 0.15 eV. HSE06, which hadn't been chosen beforehand, did better on the same five, with 0.37 eV in a value and 0.16 eV in a change. The barrier for electrons did worse than predicting no change, with a mean error of 1.2 eV on six junctions, whose values were derived from valence offsets and gaps, or from tunnelling fits that their authors call underestimates (Kim et al., 2017 and 2019; Cho et al., 2021). Alloys and the gaps are unchecked.", "properties": {"barrier for holes": {"bar": "missed, with too few cases, an error in a change of 0.43 eV, against a bar of 0.35 and 0.73 for predicting no change, and an error in a value of 0.58 eV, against a bar of 0.17", "least_change_taken_as_resolved": "0.75 eV"}}, "failed": {"barrier for electrons": "an error in a change of 0.83 eV, against a bar of 0.13 and 0.27 for predicting no change"}}, "warnings": "An alloy is one small ordered cell, the interfaces are undoped, and the atoms don't vibrate. Whether a layer could be grown, or would relax its strain, separate or take another structure, is untested. Each bulk layer keeps a centre of inversion, so a ferroelectric is calculated unpolarised. The superlattice's free planes can polarise. In five junctions with a titanate, barring their moves in the plane changed the r²SCAN line-up by up to 0.05 eV. Relaxed in the DFT code's r²SCAN, eleven alloys' lattice constants lay from 0.1% below to 0.8% above the interpolated ones, so an alloy's strains can be out by that much. Two B cations in equal amounts are in rock-salt order, whose gap may be far from a random alloy's. The layers share an AO plane at one interface and a BO₂ plane at the other, and the barriers are the mean of the two. Those planes leave no charge even where the cations' valences differ, so any electron gas is left out.", "definitions": "The barrier for electrons is the second layer's conduction edge less the first's, and that for holes is the first's valence edge less the second's. Of the four methods, the last is the result, and the only one that the check against measurements speaks of. The substrate only sets the lattice in the plane. Strain is positive under tension, against a lattice that in an alloy is interpolated linearly between calculated ones.", "barriers_from_the_first_layer_into_the_second_eV": {"r²SCAN": {"electrons": -0.057, "holes": -1.194}, "HSE06": {"electrons": -0.097, "holes": -1.499}, "dielectric-dependent hybrid": {"electrons": -0.203, "holes": -1.575}, "that hybrid with spin–orbit coupling": {"electrons": -0.215, "holes": -1.58}}, "calculated_alignment": "straddling (type I)", "layers": [{"material": "CaSn₀.₂₅Ti₀.₇₅O₃", "is_an_ordered_model_of_an_alloy": true, "strains_along_the_cell_vectors_in_the_plane_percent": [0.0, 0.0], "principal_strains_in_the_plane_percent": [0.0, 0.0], "strain_along_the_growth_percent": -0.04, "mean_bonds_A": {"Sn–O": 2.04, "Ti–O": 1.964}, "mean_B_O_B_angles_degrees": {"in the plane": 152.6, "across the plane": 152.7}, "electronic_permittivity_r2scan": 5.06, "share_of_exact_exchange": 0.198, "orbitals_of_the_edges_r2scan": {"valence": {"O 2p": 0.993}, "conduction": {"O 2p": 0.015, "Ti 3d": 0.984}}, "gap_eV": {"r²SCAN": 2.909, "HSE06": 4.044, "dielectric-dependent hybrid": 4.288, "that hybrid with spin–orbit coupling": 4.283}, "structure_before_relaxing_A": {"symbols": ["O", "O", "O", "O", "O", "O", "O", "O", "O", "O", "O", "O", "Sn", "Ti", "Ti", "Ti", "Ca", "Ca", "Ca", "Ca"], "cell": [[5.449, 0.0, 0.0], [0.0, 5.449, 0.0], [0.0, 0.0, 7.706]], "positions": [[1.226025, 1.498475, -0.192651], [3.950525, 1.226025, 0.192651], [1.498475, 4.222975, -0.192651], [4.222975, 3.950525, 0.192651], [0.272448, 0.0, 1.9265], [2.452052, 2.7245, 1.9265], [1.226025, 1.498475, 4.045651], [3.950525, 1.226025, 3.660349], [1.498475, 4.222975, 4.045651], [4.222975, 3.950525, 3.660349], [-0.272448, 0.0, 5.7795], [2.996948, 2.7245, 5.7795], [0.0, 0.0, 0.0], [2.7245, 2.7245, 0.0], [0.0, 0.0, 3.853], [2.7245, 2.7245, 3.853], [2.7245, 0.0, 1.9265], [0.0, 2.7245, 1.9265], [2.7245, 0.0, 5.7795], [0.0, 2.7245, 5.7795]]}, "structure_after_relaxing_A": {"symbols": ["O", "O", "O", "O", "O", "O", "O", "O", "O", "O", "O", "O", "Sn", "Ti", "Ti", "Ti", "Ca", "Ca", "Ca", "Ca"], "cell": [[5.449, 0.0, 0.0], [0.0, 5.449, 0.0], [-0.011364, 0.012551, 7.70302]], "positions": [[1.122136, 1.668692, 7.347311], [3.781947, 1.1303, 0.350813], [1.655689, 4.331251, 7.352207], [4.3155, 3.792859, 0.355709], [0.464429, 0.130744, 1.980477], [2.283988, 2.840005, 1.937215], [1.156845, 1.569653, 4.173202], [3.882186, 1.170111, 3.538658], [1.55545, 4.29144, 4.164363], [4.280791, 3.891898, 3.529819], [4.973207, -0.118193, 5.722544], [3.153648, 2.621546, 5.765805], [-0.0, -0.0, 0.0], [2.7245, 2.7245, 0.0], [-0.005682, 0.006276, 3.85151], [2.718818, 2.730776, 3.85151], [2.768998, -0.231967, 1.972528], [-0.042865, 2.514594, 1.978371], [2.668638, 0.244518, 5.730492], [0.031501, 2.946957, 5.724649]]}}, {"material": "Sr₀.₅Pb₀.₅Hf₀.₂₅Ti₀.₇₅O₃", "is_an_ordered_model_of_an_alloy": true, "strains_along_the_cell_vectors_in_the_plane_percent": [-2.82, -2.82], "principal_strains_in_the_plane_percent": [-2.82, -2.82], "strain_along_the_growth_percent": 2.78, "mean_bonds_A": {"Hf–O": 2.053, "Ti–O": 1.958}, "mean_B_O_B_angles_degrees": {"in the plane": 162.8, "across the plane": 179.8}, "electronic_permittivity_r2scan": 6.1, "share_of_exact_exchange": 0.164, "orbitals_of_the_edges_r2scan": {"valence": {"O 2p": 0.728, "Pb 6s": 0.269}, "conduction": {"Ti 3d": 0.999}}, "gap_eV": {"r²SCAN": 1.658, "HSE06": 2.447, "dielectric-dependent hybrid": 2.51, "that hybrid with spin–orbit coupling": 2.489}, "structure_before_relaxing_A": {"symbols": ["O", "O", "O", "O", "O", "O", "O", "O", "O", "O", "O", "O", "Hf", "Ti", "Ti", "Ti", "Sr", "Pb", "Sr", "Pb"], "cell": [[5.449, 0.0, 0.0], [0.0, 5.449, 0.0], [0.0, 0.0, 8.067174]], "positions": [[1.226025, 1.498475, -0.201667], [3.950525, 1.226025, 0.201667], [1.498475, 4.222975, -0.201667], [4.222975, 3.950525, 0.201667], [0.272467, 0.0, 2.016794], [2.452033, 2.7245, 2.016794], [1.226025, 1.498475, 4.235254], [3.950525, 1.226025, 3.831921], [1.498475, 4.222975, 4.235254], [4.222975, 3.950525, 3.831921], [-0.272467, 0.0, 6.050381], [2.996967, 2.7245, 6.050381], [0.0, 0.0, 0.0], [2.7245, 2.7245, 0.0], [0.0, 0.0, 4.033587], [2.7245, 2.7245, 4.033587], [2.7245, 0.0, 2.016794], [0.0, 2.7245, 2.016794], [2.7245, 0.0, 6.050381], [0.0, 2.7245, 6.050381]]}, "structure_after_relaxing_A": {"symbols": ["O", "O", "O", "O", "O", "O", "O", "O", "O", "O", "O", "O", "Hf", "Ti", "Ti", "Ti", "Sr", "Pb", "Sr", "Pb"], "cell": [[5.449, 0.0, 0.0], [0.0, 5.449, 0.0], [0.000584, -0.000815, 8.150517]], "positions": [[1.110117, 1.701687, 8.148135], [3.731402, 1.093067, 0.001101], [1.718182, 4.355119, 8.149416], [4.339467, 3.746499, 0.002382], [0.00239, 0.000383, 2.090784], [2.721177, 2.723785, 2.055864], [1.490571, 1.233456, 4.077272], [4.179562, 1.453955, 4.073926], [1.270022, 3.994231, 4.076591], [3.959013, 4.214729, 4.073246], [5.447194, -0.001198, 6.059733], [2.728407, 2.724401, 6.094653], [-0.0, -0.0, 0.0], [2.7245, 2.7245, 0.0], [0.000292, -0.000407, 4.075259], [2.724792, 2.724093, 4.075259], [2.724814, -0.000461, 2.114712], [0.001867, 2.723982, 2.089043], [2.72477, -0.000354, 6.035805], [-0.001283, 2.724203, 6.061474]]}}], "superlattice": {"thicknesses_A": {"CaSn₀.₂₅Ti₀.₇₅O₃": 21.2, "Sr₀.₅Pb₀.₅Hf₀.₂₅Ti₀.₇₅O₃": 26.5}, "atoms_held": [1, 3, 6, 8, 11, 14, 17, 20, 23, 26, 29, 31, 34, 36, 39, 42, 45, 48, 51, 53, 56, 59, 63, 66, 70, 73, 76, 79, 82, 85, 89, 92, 95, 98, 102, 105, 108, 111, 115, 118], "structure_before_relaxing_A": {"symbols": ["O", "O", "O", "O", "O", "O", "O", "O", "O", "O", "O", "O", "O", "O", "O", "O", "O", "O", "O", "O", "O", "O", "O", "O", "O", "O", "O", "O", "O", "O", "O", "O", "O", "Sn", "Sn", "Sn", "Ti", "Ti", "Ti", "Ti", "Ti", "Ti", "Ti", "Ti", "Ca", "Ca", "Ca", "Ca", "Ca", "Ca", "Ca", "Ca", "Ca", "Ca", "Ca", "O", "O", "O", "O", "O", "O", "O", "O", "O", "O", "O", "O", "O", "O", "O", "O", "O", "O", "O", "O", "O", "O", "O", "O", "O", "O", "O", "O", "O", "O", "O", "O", "O", "O", "O", "O", "O", "O", "O", "Hf", "Hf", "Hf", "Ti", "Ti", "Ti", "Ti", "Ti", "Ti", "Ti", "Ti", "Ti", "Ti", "Sr", "Sr", "Sr", "Pb", "Pb", "Pb", "Sr", "Sr", "Sr", "Sr", "Pb", "Pb", "Pb"], "cell": [[5.449, 0.0, 0.0], [0.0, 5.449, 0.0], [-0.029353, 0.031866, 47.672485]], "positions": [[1.104147, 1.688007, 47.316776], [1.122136, 1.668692, 7.347311], [1.110772, 1.681243, 15.050331], [3.770583, 1.142851, 8.053833], [3.759219, 1.155402, 15.756853], [1.6377, 4.350566, 47.321672], [1.655689, 4.331251, 7.352207], [1.644325, 4.343802, 15.055227], [4.304136, 3.80541, 8.058729], [4.292772, 3.817961, 15.761749], [0.464429, 0.130744, 1.980477], [0.453065, 0.143295, 9.683497], [0.441701, 0.155846, 17.386517], [2.283988, 2.840005, 1.937215], [2.272624, 2.852556, 9.640235], [2.26126, 2.865107, 17.343255], [1.156845, 1.569653, 4.173202], [1.145481, 1.582204, 11.876222], [1.134117, 1.594755, 19.579242], [3.882186, 1.170111, 3.538658], [3.870822, 1.182662, 11.241678], [3.859458, 1.195213, 18.944698], [1.55545, 4.29144, 4.164363], [1.544086, 4.303991, 11.867383], [1.532722, 4.316542, 19.570403], [4.280791, 3.891898, 3.529819], [4.269427, 3.904449, 11.232839], [4.258063, 3.917, 18.935859], [4.973207, 5.330807, 5.722544], [4.961843, 5.343358, 13.425564], [3.153648, 2.621546, 5.765805], [3.142284, 2.634097, 13.468825], [3.13092, 2.646648, 21.171845], [0.0, -0.0, -0.0], [5.437636, 0.012551, 7.70302], [5.426272, 0.025102, 15.40604], [2.713136, 2.737051, 7.70302], [2.701772, 2.749602, 15.40604], [5.443318, 0.006276, 3.85151], [5.431954, 0.018827, 11.55453], [5.42059, 0.031378, 19.25755], [2.718818, 2.730776, 3.85151], [2.707454, 2.743327, 11.55453], [2.69609, 2.755878, 19.25755], [2.768998, 5.217033, 1.972528], [2.757634, 5.229584, 9.675548], [2.74627, 5.242135, 17.378568], [5.406135, 2.514594, 1.978371], [5.394771, 2.527145, 9.681391], [5.383407, 2.539696, 17.384411], [2.668638, 0.244518, 5.730492], [2.657274, 0.257069, 13.433512], [0.031501, 2.946957, 5.724649], [0.020137, 2.959508, 13.427669], [0.008773, 2.972059, 21.130689], [1.078428, 1.736813, 23.218552], [1.079012, 1.735998, 31.369069], [1.079596, 1.735183, 39.519586], [3.700297, 1.127378, 23.222035], [3.700881, 1.126563, 31.372552], [3.701465, 1.125748, 39.523069], [3.731402, 1.093067, 0.001101], [1.686493, 4.390245, 23.219833], [1.687077, 4.38943, 31.37035], [1.687661, 4.388615, 39.520867], [4.308362, 3.78081, 23.223316], [4.308946, 3.779995, 31.373833], [4.30953, 3.77918, 39.52435], [4.339467, 3.746499, 0.002382], [5.420285, 0.034694, 25.311718], [5.420869, 0.033879, 33.462235], [5.421453, 0.033064, 41.612752], [2.690072, 2.758096, 25.276798], [2.690656, 2.757281, 33.427315], [2.69124, 2.756466, 41.577832], [1.459466, 1.267767, 27.298206], [1.46005, 1.266952, 35.448723], [1.460634, 1.266137, 43.59924], [4.148457, 1.488266, 27.29486], [4.149041, 1.487451, 35.445377], [4.149625, 1.486636, 43.595894], [1.238917, 4.028542, 27.297525], [1.239501, 4.027727, 35.448042], [1.240085, 4.026912, 43.598559], [3.927908, 4.24904, 27.29418], [3.928492, 4.248225, 35.444697], [3.929076, 4.24741, 43.595214], [5.415505, 0.033928, 21.13015], [5.416089, 0.033113, 29.280667], [5.416673, 0.032298, 37.431184], [5.417257, 0.031483, 45.581701], [2.697302, 2.758712, 29.315587], [2.697886, 2.757897, 37.466104], [2.69847, 2.757082, 45.616621], [5.417895, 0.034311, 23.220934], [5.418479, 0.033496, 31.371451], [5.419063, 0.032681, 39.521968], [2.693395, 2.758811, 23.220934], [2.693979, 2.757996, 31.371451], [2.694563, 2.757181, 39.521968], [2.7245, 2.7245, -0.0], [5.418187, 0.033904, 27.296193], [5.418771, 0.033089, 35.44671], [5.419355, 0.032274, 43.597227], [2.693687, 2.758404, 27.296193], [2.694271, 2.757589, 35.44671], [2.694855, 2.756774, 43.597227], [2.693709, 0.03385, 25.335646], [2.694293, 0.033035, 33.486163], [2.694877, 0.03222, 41.63668], [5.419762, 2.758293, 25.309977], [5.420346, 2.757478, 33.460494], [5.42093, 2.756663, 41.611011], [2.693081, 0.034772, 21.106222], [2.693665, 0.033957, 29.256739], [2.694249, 0.033142, 37.407256], [2.694833, 0.032327, 45.557773], [5.416612, 2.758514, 29.282408], [5.417196, 2.757699, 37.432925], [5.41778, 2.756884, 45.583442]]}, "structure_after_relaxing_A": {"symbols": ["O", "O", "O", "O", "O", "O", "O", "O", "O", "O", "O", "O", "O", "O", "O", "O", "O", "O", "O", "O", "O", "O", "O", "O", "O", "O", "O", "O", "O", "O", "O", "O", "O", "Sn", "Sn", "Sn", "Ti", "Ti", "Ti", "Ti", "Ti", "Ti", "Ti", "Ti", "Ca", "Ca", "Ca", "Ca", "Ca", "Ca", "Ca", "Ca", "Ca", "Ca", "Ca", "O", "O", "O", "O", "O", "O", "O", "O", "O", "O", "O", "O", "O", "O", "O", "O", "O", "O", "O", "O", "O", "O", "O", "O", "O", "O", "O", "O", "O", "O", "O", "O", "O", "O", "O", "O", "O", "O", "O", "Hf", "Hf", "Hf", "Ti", "Ti", "Ti", "Ti", "Ti", "Ti", "Ti", "Ti", "Ti", "Ti", "Sr", "Sr", "Sr", "Pb", "Pb", "Pb", "Sr", "Sr", "Sr", "Sr", "Pb", "Pb", "Pb"], "cell": [[5.449, 0.0, 0.0], [0.0, 5.449, 0.0], [-0.029353, 0.031866, 47.672485]], "positions": [[1.0844, 1.696033, 47.484474], [1.122136, 1.668692, 7.347311], [1.110539, 1.681732, 15.035469], [3.770583, 1.142851, 8.053833], [3.747435, 1.150316, 15.747762], [1.681595, 4.372063, 47.480706], [1.655689, 4.331251, 7.352207], [1.643607, 4.347079, 15.066282], [4.304136, 3.80541, 8.058729], [4.293119, 3.81682, 15.767858], [0.407101, 0.090745, 1.980783], [0.453065, 0.143295, 9.683497], [0.419028, 0.19596, 17.378936], [2.3455, 2.794637, 1.93652], [2.272624, 2.852556, 9.640235], [2.27092, 2.841392, 17.335761], [1.14002, 1.546373, 4.165155], [1.145481, 1.582204, 11.876222], [1.100837, 1.639709, 19.557859], [3.868129, 1.120527, 3.548879], [3.870822, 1.182662, 11.241678], [3.842546, 1.22647, 19.004963], [1.579732, 4.265266, 4.152114], [1.544086, 4.303991, 11.867383], [1.49597, 4.31408, 19.442107], [4.295698, 3.840113, 3.541576], [4.269427, 3.904449, 11.232839], [4.228661, 3.963207, 18.972562], [4.972981, 5.309967, 5.724491], [4.961843, 5.343358, 13.425564], [3.159017, 2.607653, 5.766219], [3.142284, 2.634097, 13.468825], [3.002924, 2.789407, 21.212334], [0.007975, -0.038057, -0.027118], [5.437636, 0.012551, 7.70302], [5.420811, 0.029992, 15.404953], [2.713136, 2.737051, 7.70302], [2.700106, 2.746447, 15.395293], [5.423488, 0.063708, 3.851722], [5.431954, 0.018827, 11.55453], [5.413329, -0.024806, 19.248578], [2.751053, 2.786121, 3.872902], [2.707454, 2.743327, 11.55453], [2.622156, 2.705885, 19.239979], [2.743719, 5.24235, 1.930452], [2.757634, 5.229584, 9.675548], [2.729604, 5.237289, 17.379903], [5.436828, 2.527676, 1.944395], [5.394771, 2.527145, 9.681391], [5.363049, 2.545866, 17.416065], [2.665905, 0.251104, 5.720801], [2.657274, 0.257069, 13.433512], [0.043731, 2.959889, 5.715797], [0.020137, 2.959508, 13.427669], [-0.077044, 2.911093, 21.190887], [1.094276, 1.737254, 22.908683], [1.079012, 1.735998, 31.369069], [1.068052, 1.74605, 39.50282], [3.695332, 1.140854, 23.358956], [3.700881, 1.126563, 31.372552], [3.702728, 1.133564, 39.541827], [3.790155, 1.116147, 0.221497], [1.657062, 4.370368, 23.174468], [1.687077, 4.38943, 31.37035], [1.687602, 4.398994, 39.50439], [4.328041, 3.789113, 23.311306], [4.308946, 3.779995, 31.373833], [4.30179, 3.79094, 39.551144], [4.315781, 3.774876, 0.266138], [5.522619, 0.033325, 25.315803], [5.420869, 0.033879, 33.462235], [5.479818, 0.047776, 41.61768], [2.573403, 2.751446, 25.290057], [2.690656, 2.757281, 33.427315], [2.610765, 2.763605, 41.567022], [1.464344, 1.244958, 27.347618], [1.46005, 1.266952, 35.448723], [1.41576, 1.322361, 43.664131], [4.138536, 1.455929, 27.258083], [4.149041, 1.487451, 35.445377], [4.125413, 1.486984, 43.51973], [1.231795, 4.005827, 27.333422], [1.239501, 4.027727, 35.448042], [1.265378, 4.082002, 43.672943], [3.944072, 4.215899, 27.24837], [3.928492, 4.248225, 35.444697], [3.934251, 4.252651, 43.52954], [5.178714, -0.083851, 21.17575], [5.388671, 0.010679, 29.282267], [5.416673, 0.032298, 37.431184], [5.250983, 0.054478, 45.587005], [2.728457, 2.761134, 29.320603], [2.697886, 2.757897, 37.466104], [2.857455, 2.733215, 45.599656], [5.41115, 0.084978, 23.236954], [5.418479, 0.033496, 31.371451], [5.421367, 0.035053, 39.516682], [2.723793, 2.78894, 23.176548], [2.693979, 2.757996, 31.371451], [2.690422, 2.762232, 39.537745], [2.68439, 2.702587, 0.028008], [5.436801, 0.060165, 27.305721], [5.418771, 0.033089, 35.44671], [5.409945, 0.019201, 43.587706], [2.691992, 2.769774, 27.280251], [2.694271, 2.757589, 35.44671], [2.712928, 2.754909, 43.621176], [2.707667, 0.023556, 25.362917], [2.694293, 0.033035, 33.486163], [2.695685, 0.037845, 41.632026], [5.454515, 2.804978, 25.31932], [5.420346, 2.757478, 33.460494], [5.461156, 2.748271, 41.597449], [2.656691, 0.147035, 21.208607], [2.700681, 0.030143, 29.263335], [2.694249, 0.033142, 37.407256], [2.681267, 0.060006, 45.535948], [5.400514, 2.772767, 29.289785], [5.417196, 2.757699, 37.432925], [5.3954, 2.737536, 45.556863]]}}, "run_times": ["r²SCAN relaxation of a strained layer in the DFT code, 4 runs (20 atoms): 68 to 221 s each on 16 vCPUs (Intel Xeon).", "r²SCAN bands and permittivity of a strained layer in the DFT code, 2 runs (20 atoms): 136 to 162 s each on 16 vCPUs (AMD EPYC, Intel Xeon).", "r²SCAN, HSE06, dielectric-dependent hybrid and spin–orbit levels of a strained layer in the DFT code, 2 runs (20 atoms): 189 to 406 s each on 16 vCPUs (Intel Xeon).", "r²SCAN relaxation of the superlattice (120 atoms): 298 s on 16 vCPUs (AMD EPYC)."]}